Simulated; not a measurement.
{"formula": "CaLaRh2N2", "space_group": "P-4m2", "property": "electric field gradients and quadrupole couplings", "method": {"name": "r²SCAN", "program": "dft", "known_error": "In our tests on 74 crystals, 83 quadrupole couplings of various elements lay typically 10% from the measured ones, and within 25% four times in five, though small ones can be far off."}, "notes": ["The gradients are for atoms at rest. Vzz is the tensor's principal value of largest size. A coupling is the size of eQVzz/h, for the isotope's tabulated quadrupole moment Q (Stone, IAEA, INDC(NDS)-0833, 2021)."], "caution": "Some of these results are doubtful; see the notes after them.", "values": {"sites": {"Ca": {"Vzz_1e21_V_per_m2": -0.14, "asymmetry": 0.0, "isotope": "43Ca", "quadrupole_coupling_size_MHz": 0.138, "highest_NQR_line_MHz": 0.03}, "La": {"Vzz_1e21_V_per_m2": -5.98, "asymmetry": 0.0, "isotope": "139La", "quadrupole_coupling_size_MHz": 29.8, "highest_NQR_line_MHz": 6.38}, "Rh": {"Vzz_1e21_V_per_m2": -14.5, "asymmetry": 0.19}, "N": {"Vzz_1e21_V_per_m2": -3.41, "asymmetry": 0.03, "Vzz_axis": "at right angles to c (towards a neighbouring Rh)", "isotope": "14N", "quadrupole_coupling_size_MHz": 1.68, "highest_NQR_line_MHz": 1.28}}}, "structure": {"cell": {"a": 3.778, "c": 7.202}, "sites": [["Ca", "1a", 0, 0, 0], ["La", "1d", 0, 0, 0.5], ["Rh", "2f", 0.5, 0.5, 0.2413], ["N", "2g", 0, 0.5, 0.2411]], "relaxed_in": "r²SCAN", "starting_structure": "a calculated one from the Open Quantum Materials Database"}, "ground_state": {"method": "r²SCAN", "program": "dft", "energy_above_hull_meV_per_atom": 0, "magnetic_order": "none"}, "notes_on_the_results": {"notes": ["Among the atoms of N, Vzz lies along 2 different directions.", "By Löwdin's projections, N's p orbital along the axis of Vzz holds 1.44 electrons, and the two across it 1.35 each on average. These counts move charge from anions to cations, so they compare only between sites with like neighbours, and to about 0.03 electron. In our tests an imbalance of under 0.2 electron followed the gradient poorly.", "At Ca, La and Rh, a coarser mesh of k-points may change the gradient by up to a quarter, or by 0.04 × 10²¹ V/m² where it is small."]}, "run_times": {"this_property": ["r²SCAN single point with electric field gradients (6 atoms, 3,600 k-points): 18 s on 16 vCPUs (AMD EPYC).", "r²SCAN single point with electric field gradients (6 atoms, 1,728 k-points): 24 s on 4 vCPUs (AMD EPYC).", "r²SCAN single point (6 atoms, 810 k-points): 19 s on 4 vCPUs (AMD EPYC).", "Together these used 7.7 vCPU-minutes."]}}